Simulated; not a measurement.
{"formula": "La2RuSi3", "space_group": "Fmmm", "property": "plasma frequency and Fermi velocity", "method": {"name": "r²SCAN", "program": "The DFT code and BoltzTraP2 26.3.1", "known_error": "In our tests on 28 metals, its plasma frequencies missed the measured ones by 13% in the median and were mostly too high, most of all in the magnets Fe and FeSn, at 1.7 and 2.6 times the measured."}, "notes": ["BoltzTraP2 interpolated the bands from 2293 irreducible k-points. The sums over the Fermi surface are at 300 K, without spin–orbit coupling. The plasma frequency is Drude's, unscreened. All electrons are taken to have one mean free path λ, which isn't calculated. Correlations that make electrons heavier are left out."], "structure": {"cell": {"a": 8.357, "b": 8.729, "c": 14.355}, "sites": [["La", "8f", 0.25, 0.25, 0.25], ["La", "8h", 0, 0.2418, 0], ["Ru", "8i", 0, 0, 0.1664], ["Si", "8i", 0, 0, 0.3322], ["Si", "16n", 0.2505, 0, 0.4156]], "relaxed_in": "r²SCAN", "starting_structure": "a calculated one from the Alexandria database"}, "values": {"plasma_frequency_eV": 2.44, "rms_fermi_velocity_1e5_m_per_s": 2.62, "resistivity_times_mean_free_path_1e-16_ohm_m2": 24.0, "lowest_plasma_frequency_eV": 2.19, "highest_plasma_frequency_eV": 2.8, "resistivity_times_mean_free_path_along_best_axis_1e-16_ohm_m2": 19.9, "resistivity_times_mean_free_path_along_worst_axis_1e-16_ohm_m2": 28.0}, "ground_state": {"method": "r²SCAN", "program": "dft", "energy_above_hull_meV_per_atom": 86, "magnetic_order": "none"}, "notes_on_the_results": {"notes": ["The plasma frequency is 2.80 eV along c, 2.29 along b and 2.19 along a, with a root mean square of 2.44. On their own k-mesh, these sums have 0.72 states per eV and atom at the Fermi level.", "The resistivity times λ is 19.9 × 10⁻¹⁶ Ω m² along c, 25.4 along b and 28.0 along a, with a harmonic mean of 24.0."]}, "run_times": {"this_property": ["r²SCAN single point with band energies, 10 runs (12 atoms, 192 k-points): from 9 s (bands at 152 k-points) to 54 s (bands at 1,146 k-points) on 16 vCPUs (AMD EPYC), summing to 4.7 min.", "BoltzTraP2, band interpolation and Boltzmann transport, 5 runs (12 atoms, 8 bands): from 3 s (62 irreducible k-points) to 25 s (2,293 irreducible k-points) on 4 vCPUs, summing to 44 s.", "Together these used 78 vCPU-minutes."]}}